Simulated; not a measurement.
{"formula": "AgAlO2", "space_group": "R-3m", "property": "quasiparticle band gap", "method": {"name": "G₀W₀ from r²SCAN with the DFT code's correction for the incomplete basis, without phonons or spin–orbit coupling, but for the values that name the coupling", "program": "The DFT code, with the basis correction from", "known_error": "In our tests on 29 compounds of Ag, G₀W₀ from r²SCAN with the basis correction and the self-energy's diagonal alone missed 16 measured band gaps by 0.2 eV on average (by 7% in the median) and by 0.4 at worst, and was too wide in 4 and too narrow in 12. It lay from 0.27 eV below to 0.70 eV above the 13 measured optical gaps, which excitons can lower, and differed from them by 9% in the median. Spin–orbit coupling was included in those tests."}, "notes": ["For the gap with spin–orbit coupling, each band edge is moved as the coupling moves it in r²SCAN.", "Excitons absorb light below this gap: by some tens of meV in a covalent semiconductor, by up to several tenths of an eV in an oxide, and by 1 to 4 eV where molecular ions or separate groups, such as NO₂⁻ or VO₄³⁻, hold them.", "Coordinates of k are in the reciprocal axes of the conventional cell."], "values": {"band_gap_eV": 3.12, "gap_type": "indirect", "valence_top_at": "zone-boundary point k = (0, 0.5, 1)", "conduction_bottom_at": "Γ", "least_direct_gap_eV": 4.48, "least_direct_gap_at": "near k = (0.43, 0, 1.29)", "numerical_error_eV": 0.25, "quasiparticle_weight_at_valence_top": 0.76, "quasiparticle_weight_at_conduction_bottom": 0.79, "gap_between_the_same_states_in_r²SCAN_eV": 1.87, "gap_between_the_same_states_with_bare_exchange_eV": 9.7, "band_gap_with_spin_orbit_eV": 3.11, "least_direct_gap_with_spin_orbit_eV": 4.45}, "measured": ["Measured: band gap 3.2 eV (3-layer polytype, powder, diffuse reflectance).", "Measured: optical gap 3.6 eV (powder, diffuse reflectance)."], "structure": {"cell": {"a": 2.88, "c": 18.39}, "sites": [["Ag", "3a", 0, 0, 0], ["Al", "3b", 0, 0, 0.5], ["O", "6c", 0, 0, 0.1148]], "relaxed_in": "r²SCAN", "starting_structure": "a calculated one from the Materials Cloud three-dimensional crystals database, as copied in the data set Massive Atomic Diversity"}, "ground_state": {"method": "r²SCAN", "program": "dft", "energy_above_hull_meV_per_atom": 0, "band_gap_eV": 1.86, "magnetic_order": "none"}, "notes_on_the_results": {"notes": ["On 256 k-points, with the screening and the empty bands cut off at 100 eV, G₀W₀'s gap is an unconverged 2.83 eV between the final edge states. Extrapolating the mesh, from 128 and 256 points, changes that by 0.00 eV. The DFT code's own correction for the incomplete basis, taken from two further runs on that finer mesh, one without it and one with it and with the program's own choice of bands and screening cutoff, changes it by +0.30 eV. The numerical error is about ±0.25 eV, mostly from the basis. The basis's share of that error isn't measured for this crystal, but is taken as 40% of the correction, and at least 0.25 eV.", "The compact d levels of Ag converge very slowly with the basis in GW, so where they form a band edge, the gap rests on the DFT code's correction for that basis, and may be off by a few tenths of an eV.", "Spin–orbit coupling changes r²SCAN's gap by under 0.02 eV.", "As is usual, this G₀W₀ takes only the self-energy's diagonal, and linearises the quasiparticle equation. The weights Z are from the runs without the basis correction.", "The DFT code gives the quasiparticle levels and their correction for the basis, and our own scripts extrapolate them in k-points and interpolate them onto a denser mesh of k-points."]}, "run_times": {"this_property": ["G₀W₀@r²SCAN quasiparticle energies with their ground state, 2 runs (4 atoms, 117 bands, 100 eV screening cutoff): 71 s (128 k-points) and 2.6 min (256 k-points) on 4 vCPUs (Intel Xeon).", "r²SCAN single point with band energies, 2 runs (4 atoms, 256 k-points): 1 s (bands at 31 k-points) and 2 s (bands at 3 k-points) on 4 vCPUs (Intel Xeon).", "G₀W₀@r²SCAN quasiparticle energies without the basis correction, with their ground state (4 atoms, 256 k-points, 117 bands, 100 eV screening cutoff): 27 s on 4 vCPUs (Intel Xeon).", "G₀W₀@r²SCAN quasiparticle energies with the basis correction, with their ground state (4 atoms, 256 k-points, 88 bands, 100 eV screening cutoff): 33 s on 4 vCPUs (Intel Xeon).", "r²SCAN+SOC single point with band energies (4 atoms, 256 k-points, with a search for the band edges): 26 s on 4 vCPUs (Intel Xeon).", "Together these used 21 vCPU-minutes."]}}